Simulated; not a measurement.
{"formula": "Ni(SO4)2", "space_group": "R3", "property": "magnetic ordering temperature, exchange couplings and magnons", "method": {"name": "r²SCAN+U (U = 2.4 eV on Ni) fit to collinear orders' energies, with a classical Monte Carlo", "program": "The DFT code and UppASD 6.0.2", "known_error": "On oxides and fluorides with a U it was mostly too low, and came within a quarter of the measured ordering temperature for 7 of 9 in our first test but only 1 of 11 in a second, where it gave 0.1 to 2 times the measured one, and it was far too high for a ferromagnetic iodide."}, "notes": ["The couplings are from the energies of collinear orders, with the relaxed crystal held. 20 runs were made, in cells of up to 66 atoms. The k-meshes have 24 to 50 points.", "The Curie–Weiss temperature is much rougher than an ordering temperature, and can have the wrong sign where couplings compete.", "With the same couplings, quantum spins S would have mean-field and Curie–Weiss temperatures (S + 1)/S times as large as these classical ones.", "With a U the couplings and magnons may still be too strong. Classical spins order too low, which can hide that in the temperature.", "An element's sites are numbered as they come in the structure.", "The remaining notes are on the crystal's structure and ground state.", "In our tests on oxides, the gap in r²SCAN with a U missed measured ones by 0.5 eV on average, and was about as often too wide as too narrow.", "r²SCAN+U can choose the wrong magnetic order, or give one to a crystal that really has none."], "caution": "Some of these results are doubtful; see the notes after them.", "values": {"curie_temperature_K": null}, "structure": {"cell": {"a": 8.254, "c": 22.818}, "sites": [["Ni", "3a", 0, 0, 0], ["Ni", "3a", 0, 0, 0.2023], ["Ni", "3a", 0, 0, 0.5119], ["S", "9b", -0.0022, 0.7113, 0.1068], ["S", "9b", 0.0337, 0.3664, 0.2698], ["O", "9b", 0.0063, 0.7968, 0.0507], ["O", "9b", 0.0509, 0.2178, 0.9456], ["O", "9b", 0.0903, 0.234, 0.56], ["O", "9b", 0.0883, 0.2298, 0.2534], ["O", "9b", 0.1447, 0.4698, 0.3226], ["O", "9b", 0.1642, 0.7311, 0.4359], ["O", "9b", 0.1889, 0.7561, 0.8191], ["O", "9b", 0.1865, 0.7432, 0.1231]], "relaxed_in": "r²SCAN+U (U = 2.4 eV on Ni)", "starting_structure": "a calculated one from the Materials Project"}, "ground_state": {"method": "r²SCAN+U", "program": "dft", "energy_above_hull_meV_per_atom": 165, "magnetic_order": "ferrimagnetic"}, "notes_on_the_results": {"notes": ["The fit is too poor for any of the figures below to be given as a value. Such a misfit comes from couplings of more than two spins, from orbitals that are filled differently in different orders, or from longer couplings than could be fitted.", "They are fitted to E = −Σ J e·e over pairs of unit vectors, so a positive J favours parallel spins. There are 7 couplings, out to 8.3 Å, which take in those of longer bonds. Of the couplings, 5 are too small to tell from none, and taken as none. The fit has no separate term for 2 bonds within that reach, the shortest at 8.25 Å, so their couplings are either missing or taken in by others. The fit misses the energies by 3.0 meV per spin, where those energies span 41 meV per spin. The spins are Ni1 4.0, Ni2 3.8 and Ni3 4.1 μB, as their shares of the net moment when all are parallel.", "The chief couplings in meV, each with the first atom's number of such neighbours and how their spins lie: Ni2–Ni3 −14.2 (3 at 4.80 Å, opposed); Ni1–Ni3 +3.4 (3 at 5.93 Å, parallel).", "All of one atom's couplings add up to: Ni1 +10.1, Ni2 +42.6, Ni3 +52.7 meV. In such a sum each counts as positive where it favours this order. In the model, parallel spins lie 28 meV per spin above this order, with the structure held.", "In the model this order is stable against every small turn, so no spiral, canting or other order lies lower.", "In a classical Monte Carlo (UppASD) it orders at 65 K, against 169 K in mean field. In one direction its order has next to no stiffness, since its layers or chains are hardly coupled or since couplings cancel, and a lone layer or chain of such spins never quite orders. So the Monte Carlo's figure is only an estimate: the temperature at which the order spreads across the finite sample that was simulated, or across one of its layers. Whether and where the real crystal orders would depend on its anisotropy and on quantum fluctuations, which are left out. The Curie–Weiss temperature is −81 K for these classical spins. In a ferrimagnet the Curie–Weiss temperature describes only the susceptibility far above the transition, and says little about the transition itself.", "Magnons, by UppASD's linear spin-wave theory without anisotropy: their band is 26 meV wide, and some spins twist almost freely, at least in one direction, so no stiffness is given for the long waves."]}, "run_times": {"this_property": ["r²SCAN+U single point, 20 runs (spin-polarised): from 24 s (33 atoms, 50 k-points) to 3.3 min (66 atoms, 24 k-points) on 16 vCPUs, summing to 21 min.", "UppASD, classical Heisenberg Monte Carlo temperature scan with the model's ground state and spin waves (3 spins and 6 couplings per cell, supercells of some thousands of spins): 23 s on 16 vCPUs (Intel Xeon).", "Together these used 5.7 vCPU-hours."]}}